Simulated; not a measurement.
{"formula": "ZnP2S6", "space_group": "C2/c", "property": "point defect", "of": {"defect": "Cl on S's site", "site": ["S", "8f", 0.1067, 0.0864, 0.5923]}, "method": {"name": "HSE06 supercell at one k-point, with the atoms held where r²SCAN left them after a search in PBEsol, and corrected for its size", "program": "VASP 6.6.1, with our DFT code for the band gap and the permittivities, and pydefect 0.10.1 for the correction"}, "notes": ["Only the nearest neighbours are listed, so longer bonds may be left out.", "The remaining notes are on the crystal's structure and ground state.", "The gap in r²SCAN is typically 20 to 30% too narrow, by our tests."], "caution": "Some of these results are doubtful; see the notes after them.", "structure": {"cell": {"a": 12.508, "b": 12.54, "c": 5.671, "beta": 116.63}, "sites": [["Zn", "4e", 0, 0.2132, 0.25], ["P", "8f", 0.219, 0.4152, 0.3005], ["S", "8f", 0.1067, 0.0864, 0.5923], ["S", "8f", 0.1299, 0.2854, 0.1034], ["S", "8f", 0.1515, 0.44, 0.5793]], "relaxed_in": "r²SCAN", "starting_structure": "a calculated one from the Alexandria database"}, "values": {"host_band_gap_eV": 3.04, "stable_charges": [1, -1], "transition_levels": [{"charges": "+1/-1", "above_valence_band_eV": 1.61, "below_conduction_band_eV": 1.43}]}, "ground_state": {"method": "r²SCAN", "program": "our DFT code", "energy_above_hull_meV_per_atom": 45, "magnetic_order": "none"}, "notes_on_the_results": {"notes": ["Charges from +1 to −1 were calculated, in a supercell of 54 atoms whose images lie 11.2 Å apart. There, at one mean-value k-point, away from Γ, VASP relaxed 13 defect structures with PBEsol, and then, with r²SCAN, the best at each charge that the defect held. A relaxation stops, often at its first step in the second functional, once it is predicted to gain under 4 meV more in the first or 8 meV in the second, and that gain is counted. One that runs out of steps may have up to 50 meV left. The size correction (after Kumagai and Oba) uses a static permittivity of 7.5 to 10.8 by axis. Of three sites it is on the one that is lowest at a charge of +1, by 0.14 and 0.31 eV in PBEsol. Its other charges were started only there, and on another site its levels may differ.", "VASP then ran HSE06 on three of the defect's structures and on the perfect cell, with the atoms held. Those are the states that were stable in r²SCAN or might become so, and the hybrid hasn't tested any other charge. The valence-band top is the perfect cell's highest level, moved by r²SCAN's step from its k-point to the true top, and the gap of 3.0 eV is HSE06's by our DFT code.", "As the Fermi level rises through the gap, the defect's charge goes from +1 to −1. (+1/−1) lies 1.61 eV above the valence-band top and 1.43 eV below the conduction-band bottom. It takes more than one electron at once (negative U), and there the charge 0 lies 0.37 eV higher.", "Counting from the valence-band top, the study from r²SCAN's energies, in the same gap, has (+1/−1) at 1.58 eV.", "At a charge of +1, it has 1 P at 2.00 Å, where S had 1 P at 1.98 Å and 1 Zn at 2.40 Å (of which 1 Zn is now 3.41 Å away), and one Zn atom has moved 1.0 Å away from the defect's site. At a charge of −1, it has 1 Zn at 2.26 Å, where S had 1 P at 1.98 Å and 1 Zn at 2.40 Å (of which 1 P is now 2.83 Å away), and lies 1.0 Å off the site.", "HSE06 often makes so wide a gap too narrow, by a few tenths of an eV or, in the widest, by over 2 eV, so levels may lie further from one edge or both than is given, and one just inside the true gap may be missed."], "on_the_method": {"known_error": "Twenty donors' levels were 0.13 eV from measured ones on average, but the eight deeper than 0.1 eV were 0.3 off and the worst 1.2."}}, "run_times": {"this_property": ["Our DFT code, r²SCAN single point (18 atoms, 24 k-points): 16 s on 4 vCPUs (Intel Xeon).", "Our DFT code, HSE06 single point with band energies (18 atoms, 24 k-points, bands at 3 k-points): 69 s on 16 vCPUs (AMD EPYC).", "Our DFT code, r²SCAN single point with band energies (18 atoms, 45 k-points, bands at 4 k-points): 18 s on 4 vCPUs (Intel Xeon).", "Our DFT code, r²SCAN DFPT Γ-point phonons, permittivity and Born charges with their ground state (18 atoms, 45 k-points, further k-points of its own for the field's response): 35 s on 16 vCPUs (AMD EPYC).", "pydefect, finite-size charge corrections, 14 runs: 2 to 3 s each on 4 vCPUs (AMD EPYC), summing to 33 s.", "Its runs, timed or not, include those on the perfect crystal, and the semilocal search for the defect's structures."]}}